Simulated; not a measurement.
{"material": "amorphous Hf₀.₆Dy₀.₄O₁.₈ on 4H-SiC", "family": "amorphous insulators on GaN and silicon carbide", "design": {"channel": "4H-SiC", "host": "Hf", "guest": "Dy", "share": 0.4, "nitrogen": 0}, "what": "one cell of amorphous Hf₀.₆Dy₀.₄O₁.₈", "formula": "Dy14Hf21O63", "method": "Quenched from the melt with the learned potential PET-MAD, which also gave the vibrations, and relaxed with its cell in r²SCAN (our DFT code). The gap with vibrations is from one snapshot, so its difference from the gap at rest is noisy. A gap is at Γ. It passes over one filled level for every 20 anions, and up to as many empty ones that are spread over fewer than ten atoms. The optical permittivity is from r²SCAN in VASP.", "check_against_measurements": {"summary": "Barriers for holes were compared with 18 photoemission values from three groups, mostly of simple oxides on GaN. A change of insulator within one group's values was 0.63 eV off, against 1.03 eV for predicting no change, but among the metal oxides alone it was hardly better than predicting no change. Barriers for electrons failed the same check (1.6 eV off, no better than no change), and oxynitrides, the interface's own dipole and the other properties are unchecked.", "properties": {"barrier for holes": {"bar": "missed, with an error in a change of 0.63 eV, where 0.5 was allowed and predicting no change gives 1.03", "least_change_taken_as_resolved": "0.65 eV"}}, "failed": {"barrier for electrons": "an error in a change of 1.63 eV, against a bar of 0.50 and 1.60 for predicting no change"}}, "known_limit": "Against 12 measured cases on GaN and SiC, ten of this method's conduction edges were within about 0.8 eV, as often high as low. MgO's was about 3 eV too low, and that of an oxide of Al and Ti 1.5 eV too high. So a change in the barrier for electrons between insulators was no better than predicting none. Where our DFT code holds a lanthanide's 4f shell in the core, it uses pslibrary's PAW files with an added f projector. That projector was set by agreement with VASP, so a repeat in VASP isn't wholly independent.", "caveats": ["The learned potential treated Dy as Y. DFT has Dy with its 4f shell in the core, so the edges leave out any 4f levels.", "By our own rule, a cell is partly crystallised if its cations' strongest Bragg peak is over half a perfect crystal's. Glassy ones have 0.15 to 0.4 of it, and some lie between.", "The hybrid's gaps of these glasses can miss those of real films by about 2 eV either way. Silica's is 9.9 eV against a measured 8.9 (Afanas'ev and Stesmans, 2000), and MgO's barriers on GaN are 2.3 eV for holes and 0.1 for electrons, against a measured 1.2 and 2.8 (Supardan and colleagues, 2019)."], "quench_ps": 13.8, "partly_crystallised": false, "density_g_cm3": 8.452, "optical_permittivity_zz": 3.852, "gap_ev": {"r2scan": 4.337, "hse06": 5.366, "dielectric_dependent_pbe0": 6.201, "dielectric_dependent_pbe0_with_vibrations": 5.899}, "cations": {"Dy": {"anions_around": 6.643, "median_bond_angstrom": 2.312}, "Hf": {"anions_around": 6.048, "median_bond_angstrom": 2.093}}, "largest_force_left_ev_angstrom": 0.023, "structure_from_learned_potential": {"lattice_angstrom": [[11.21, 0.0, 0.0], [0.0, 11.21, 0.0], [0.0, 0.0, 11.21]], "sites_fractional": [["O", 0.4083, 0.5281, 0.304], ["Hf", 0.117, 0.26, 0.7146], ["O", 0.0365, 0.2772, 0.0276], ["O", 0.8586, 0.3264, 0.2291], ["Hf", 0.4135, 0.897, 0.4244], ["Hf", 0.2957, 0.6811, 0.3111], ["O", 0.9788, 0.8356, 0.2205], ["Hf", 0.9616, 0.1444, 0.9315], ["O", 0.4698, 0.5582, 0.5587], ["O", 0.6683, 0.0155, 0.1133], ["Dy", 0.5902, 0.3307, 0.934], ["O", 0.5864, 0.2531, 0.1215], ["O", 0.0461, 0.4353, 0.6885], ["O", 0.5046, 0.4409, 0.794], ["O", 0.5368, 0.5059, 0.0208], ["Dy", 0.8705, 0.7003, 0.3295], ["Dy", 0.4917, 0.0621, 0.6964], ["Hf", 0.9294, 0.7586, 0.6925], ["O", 0.2026, 0.9083, 0.9575], ["Hf", 0.225, 0.2675, 0.9896], ["O", 0.5121, 0.8622, 0.5863], ["O", 0.5511, 0.6735, 0.7644], ["Hf", 0.3748, 0.9028, 0.9302], ["Dy", 0.0284, 0.194, 0.2143], ["O", 0.8973, 0.3013, 0.5102], ["O", 0.0181, 0.8909, 0.7661], ["O", 0.5231, 0.9969, 0.3177], ["O", 0.118, 0.0565, 0.3127], ["O", 0.6455, 0.7374, 0.0653], ["Hf", 0.424, 0.5719, 0.9046], ["O", 0.876, 0.8096, 0.5297], ["O", 0.9462, 0.2667, 0.7853], ["Dy", 0.2088, 0.1423, 0.4522], ["O", 0.49, 0.7493, 0.3071], ["O", 0.1295, 0.3068, 0.3484], ["O", 0.2305, 0.3577, 0.8136], ["O", 0.3189, 0.5779, 0.7296], ["O", 0.5626, 0.9365, 0.8639], ["O", 0.9079, 0.5323, 0.4239], ["Hf", 0.6418, 0.7813, 0.8871], ["Hf", 0.8816, 0.4446, 0.8199], ["Dy", 0.0899, 0.564, 0.0908], ["Dy", 0.6548, 0.5357, 0.6606], ["O", 0.0785, 0.6662, 0.681], ["O", 0.9959, 0.0239, 0.0612], ["O", 0.2829, 0.8712, 0.3095], ["Hf", 0.7391, 0.1966, 0.1905], ["O", 0.3018, 0.8371, 0.7424], ["Hf", 0.2786, 0.394, 0.2879], ["Hf", 0.8541, 0.9307, 0.1428], ["O", 0.4864, 0.2387, 0.6077], ["O", 0.2495, 0.5696, 0.9492], ["O", 0.374, 0.0471, 0.5085], ["O", 0.14, 0.0936, 0.6364], ["O", 0.0147, 0.5377, 0.9109], ["O", 0.8621, 0.0768, 0.2438], ["O", 0.3766, 0.2432, 0.3246], ["Hf", 0.7069, 0.0469, 0.9222], ["Dy", 0.3855, 0.3959, 0.6501], ["O", 0.743, 0.8244, 0.7277], ["O", 0.6862, 0.24, 0.3576], ["O", 0.8417, 0.0686, 0.8089], ["Dy", 0.5313, 0.1697, 0.4353], ["O", 0.4003, 0.2561, 0.984], ["O", 0.1863, 0.5404, 0.3613], ["O", 0.135, 0.1405, 0.8623], ["O", 0.6208, 0.1641, 0.8136], ["Dy", 0.0599, 0.4406, 0.4894], ["Hf", 0.4013, 0.7181, 0.6485], ["O", 0.2154, 0.3179, 0.5689], ["O", 0.3255, 0.7403, 0.4884], ["O", 0.9095, 0.6066, 0.1575], ["O", 0.3488, 0.0458, 0.8205], ["O", 0.7973, 0.1807, 0.0096], ["Hf", 0.563, 0.5831, 0.3966], ["O", 0.2314, 0.1406, 0.1136], ["Hf", 0.173, 0.9707, 0.7763], ["O", 0.1989, 0.7064, 0.1681], ["Hf", 0.7954, 0.3907, 0.3919], ["O", 0.4329, 0.9477, 0.093], ["O", 0.6709, 0.0467, 0.5694], ["O", 0.6636, 0.6976, 0.4949], ["O", 0.7434, 0.3752, 0.7227], ["O", 0.2204, 0.4017, 0.1251], ["Hf", 0.7016, 0.8634, 0.5638], ["Dy", 0.727, 0.5574, 0.0988], ["Hf", 0.5797, 0.8645, 0.1874], ["Dy", 0.7856, 0.1975, 0.6652], ["O", 0.649, 0.4431, 0.4852], ["Dy", 0.1522, 0.92, 0.1653], ["O", 0.8306, 0.6039, 0.7449], ["O", 0.7718, 0.4351, 0.9564], ["O", 0.701, 0.5467, 0.2881], ["O", 0.74, 0.8394, 0.2659], ["Dy", 0.4277, 0.1411, 0.1439], ["O", 0.7864, 0.8846, 0.9624], ["Hf", 0.1501, 0.5483, 0.7921], ["O", 0.4527, 0.7436, 0.9443]]}, "structure_after_r2scan": {"lattice_angstrom": [[11.22, -0.004, 0.068], [-0.004, 11.063, 0.098], [0.068, 0.098, 11.13]], "sites_fractional": [["O", 0.4112, 0.5278, 0.2972], ["Hf", 0.1224, 0.2703, 0.7196], ["O", 0.0372, 0.2609, 0.0182], ["O", 0.8728, 0.351, 0.2163], ["Hf", 0.4203, 0.9044, 0.4159], ["Hf", 0.3006, 0.6824, 0.3124], ["O", 0.9825, 0.8295, 0.2536], ["Hf", 0.9777, 0.1062, 0.9205], ["O", 0.474, 0.5675, 0.553], ["O", 0.7213, 0.9629, 0.105], ["Dy", 0.5657, 0.3175, 0.9187], ["O", 0.6039, 0.1671, 0.0551], ["O", 0.0519, 0.4499, 0.6807], ["O", 0.4929, 0.4416, 0.7822], ["O", 0.5291, 0.5002, 0.0086], ["Dy", 0.859, 0.683, 0.3136], ["Dy", 0.4986, 0.0532, 0.6864], ["Hf", 0.8968, 0.8543, 0.7482], ["O", 0.2254, 0.9097, 0.9683], ["Hf", 0.2239, 0.2679, 0.9906], ["O", 0.5201, 0.8538, 0.5681], ["O", 0.524, 0.6672, 0.7625], ["Hf", 0.397, 0.8987, 0.9349], ["Dy", 0.0369, 0.2031, 0.2103], ["O", 0.8856, 0.2924, 0.4988], ["O", 0.0316, 0.9498, 0.8299], ["O", 0.5284, 0.0097, 0.3088], ["O", 0.1094, 0.0534, 0.3162], ["O", 0.65, 0.7349, 0.0728], ["Hf", 0.4099, 0.5677, 0.8977], ["O", 0.8749, 0.8995, 0.5743], ["O", 0.9466, 0.2575, 0.7887], ["Dy", 0.2088, 0.1391, 0.4538], ["O", 0.4999, 0.7475, 0.3143], ["O", 0.1334, 0.3036, 0.3489], ["O", 0.2445, 0.3546, 0.8137], ["O", 0.2896, 0.5871, 0.7093], ["O", 0.5698, 0.9203, 0.8481], ["O", 0.9051, 0.5264, 0.4165], ["Hf", 0.6484, 0.7466, 0.8795], ["Hf", 0.8612, 0.4163, 0.86], ["Dy", 0.0849, 0.5661, 0.0864], ["Dy", 0.6568, 0.5511, 0.6622], ["O", 0.022, 0.7209, 0.7432], ["O", 0.9971, 0.0156, 0.0838], ["O", 0.3012, 0.8773, 0.2903], ["Hf", 0.7544, 0.2315, 0.1453], ["O", 0.32, 0.8508, 0.7416], ["Hf", 0.2793, 0.3952, 0.284], ["Hf", 0.869, 0.9564, 0.2055], ["O", 0.4824, 0.2403, 0.6046], ["O", 0.228, 0.5845, 0.9375], ["O", 0.3785, 0.0496, 0.5056], ["O", 0.1489, 0.0969, 0.6429], ["O", 0.0004, 0.5151, 0.9122], ["O", 0.8554, 0.1224, 0.2562], ["O", 0.3772, 0.2452, 0.3241], ["Hf", 0.703, 0.0326, 0.9203], ["Dy", 0.379, 0.4011, 0.638], ["O", 0.7289, 0.7685, 0.699], ["O", 0.657, 0.2726, 0.2934], ["O", 0.8361, 0.0463, 0.7873], ["Dy", 0.5432, 0.1821, 0.4302], ["O", 0.3986, 0.2833, 0.0175], ["O", 0.1946, 0.5363, 0.373], ["O", 0.1529, 0.1475, 0.8652], ["O", 0.6305, 0.1586, 0.8013], ["Dy", 0.056, 0.4317, 0.4826], ["Hf", 0.3952, 0.7207, 0.6401], ["O", 0.2117, 0.3161, 0.5655], ["O", 0.3133, 0.7535, 0.4826], ["O", 0.9011, 0.6115, 0.1397], ["O", 0.3666, 0.0578, 0.833], ["O", 0.8228, 0.1458, 0.9967], ["Hf", 0.5673, 0.5781, 0.3917], ["O", 0.2357, 0.1331, 0.1138], ["Hf", 0.2004, 0.9852, 0.7852], ["O", 0.1946, 0.7021, 0.1752], ["Hf", 0.7908, 0.3878, 0.3784], ["O", 0.4679, 0.9469, 0.0897], ["O", 0.6635, 0.0549, 0.5521], ["O", 0.691, 0.6806, 0.4812], ["O", 0.7527, 0.3854, 0.7249], ["O", 0.2005, 0.4024, 0.1275], ["Hf", 0.7103, 0.8613, 0.5312], ["Dy", 0.7213, 0.5503, 0.0819], ["Hf", 0.596, 0.8617, 0.1903], ["Dy", 0.7853, 0.195, 0.6599], ["O", 0.6446, 0.4295, 0.483], ["Dy", 0.1544, 0.916, 0.1675], ["O", 0.7475, 0.5822, 0.8691], ["O", 0.7528, 0.3679, 0.9979], ["O", 0.7018, 0.5445, 0.277], ["O", 0.7399, 0.8604, 0.3227], ["Dy", 0.4303, 0.1357, 0.1518], ["O", 0.7908, 0.8571, 0.9035], ["Hf", 0.1199, 0.5808, 0.7866], ["O", 0.4516, 0.7304, 0.9562]]}, "run_times": ["r²SCAN and HSE06 on the channel's crystal in our DFT code (8 atoms): 8 s on 16 vCPUs (Intel Xeon).", "melt, quench and vibrations of the glass with PET-MAD, 6 runs (98 atoms): 1,122 to 1,716 s each on 4 vCPUs (AMD EPYC, Intel Xeon).", "r²SCAN relaxation of the glass in our DFT code, 6 runs (98 atoms): 154 to 980 s each on 16 vCPUs (Intel Xeon).", "levels of the glass in our DFT code, once with HSE06 and twice with dielectric-dependent PBE0, 6 runs (98 atoms): 552 to 816 s each on 16 vCPUs (AMD EPYC, Intel Xeon).", "melt and quench of the insulator on the channel with PET-MAD, 10 runs (278 atoms): 768 to 1,799 s each on 16 vCPUs (AMD EPYC, Intel Xeon).", "r²SCAN relaxation of the stack in our DFT code, 10 runs (374 atoms): 291 to 615 s each on 16 vCPUs (AMD EPYC, Intel Xeon)."]}